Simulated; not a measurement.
{"formula": "Pb2MgTeO6", "space_group": "Fm-3m", "property": "electric field gradients and quadrupole couplings", "method": {"name": "r²SCAN", "program": "dft", "known_error": "In our tests on 74 crystals, 83 quadrupole couplings of various elements lay typically 10% from the measured ones, and within 25% four times in five, though small ones can be far off."}, "notes": ["The gradients are for atoms at rest. Vzz is the tensor's principal value of largest size. A coupling is the size of eQVzz/h, for the isotope's tabulated quadrupole moment Q (Stone, IAEA, INDC(NDS)-0833, 2021).", "Spin–orbit coupling is left out, which can move the gradients at and beside Pb and Te. In our tests it moved some heavy elements' by next to nothing, and Bi's in Bi₂Se₃ by over half.", "The remaining notes are on the crystal's structure and ground state.", "The gap in r²SCAN is typically 20 to 30% too narrow, by our tests.", "With spin–orbit coupling a gap in r²SCAN is usually too narrow, so it needn't be nearer the real one than the gap without."], "values": {"sites": {"Pb": {"Vzz_1e21_V_per_m2": 0.0}, "Mg": {"Vzz_1e21_V_per_m2": 0.0}, "Te": {"Vzz_1e21_V_per_m2": 0.0}, "O": {"Vzz_1e21_V_per_m2": 9.58, "asymmetry": 0.0, "Vzz_axis": "along ⟨100⟩ (along its bonds to Mg and Te)", "isotope": "17O", "quadrupole_coupling_size_MHz": 5.93, "highest_NQR_line_MHz": 1.78}}}, "structure": {"cell": {"a": 7.985}, "sites": [["Pb", "8c", 0.25, 0.25, 0.25], ["Mg", "4a", 0, 0, 0], ["Te", "4b", 0.5, 0.5, 0.5], ["O", "24e", 0.2595, 0, 0]], "relaxed_in": "r²SCAN", "starting_structure": "a measured one from the Crystallography Open Database"}, "ground_state": {"method": "r²SCAN", "program": "dft", "energy_above_hull_meV_per_atom": 6, "magnetic_order": "none"}, "notes_on_the_results": {"notes": ["Among the atoms of O, Vzz lies along 3 different directions.", "By Löwdin's projections, O's p orbital along the axis of Vzz holds 1.56 electrons, and the two across it 1.79 each on average. These counts move charge from anions to cations, so they compare only between sites with like neighbours, and to about 0.03 electron. In our tests such counts followed large changes of a gradient, but not always those of about 10%."]}, "run_times": {"this_property": ["r²SCAN single point with electric field gradients (10 atoms, 7×7×7 k-mesh): 7 s on 4 vCPUs (AMD EPYC).", "r²SCAN single point (10 atoms, 7×7×7 k-mesh): 6 s on 4 vCPUs (AMD EPYC).", "Together these used 52 vCPU-seconds."]}}